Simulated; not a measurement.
{"formula": "Ca2ZnGa3", "space_group": "Fmmm", "property": "relaxed structure and formation energy", "method": {"name": "r²SCAN", "program": "dft", "known_error": "On alloys and other crystals with few anions or none in our tests, it missed measured formation enthalpies by 0.05 eV per atom and volumes by 1.5% on average. Its competing phases and elements may have used any of our builds. Put on one zero, their energies agreed within 0.13 meV per atom in nine of ten, but about one magnetic run in fifty ended in another state."}, "notes": ["A learned potential took the relaxation's first steps, and DFT finished it. No distortion of lower symmetry was looked for, except any that an order of spins or orbitals brings, so the crystal may be unstable against one.", "The hull is built from a list of measured and predicted phases of these elements, in the same method. Most of those were relaxed by a learned potential and then loosely by DFT, which in a few left the potential's cell as it was.", "The states at the Fermi level are averaged over about 0.1 eV.", "A label such as Ca1 counts that element's sites, in the structure's order.", "The formation energy is relative to fcc Ca, hcp Zn and α-Ga."], "caution": "Some of these results are doubtful; see the notes after them.", "values": {"formation_energy_eV_per_atom": -0.527, "energy_above_hull_meV_per_atom": 19, "cohesive_energy_eV_per_atom": 2.89, "band_gap_eV": 0.0, "states_at_fermi_level_per_eV_per_atom": 0.33, "unenhanced_sommerfeld_coefficient_mJ_per_K2_per_mol_of_atoms": 0.78, "density_g_per_cm3": 4.58, "volume_Å3_per_atom": 21.46, "magnetic_order": "none", "dimensions_of_bonding": 3, "is_polar": false, "nearest_neighbours_Å": {"Zn–Ga": 2.52, "Ga–Ga": 2.54, "Ca–Zn": 3.17, "Ca–Ga": 3.18}, "neighbours": {"Ca1": "8 Ga at 3.18 Å and 4 Zn at 3.18 Å", "Ca2": "2 Zn at 3.17 Å and 10 Ga (4 at 3.18, 4 at 3.20 and 2 at 3.21 Å)", "Zn": "3 Ga (1 at 2.52 and 2 at 2.55 Å) and 6 Ca (2 at 3.17 and 4 at 3.18 Å)", "Ga1": "1 Zn at 2.52 Å, 2 Ga at 2.54 Å and 6 Ca (4 at 3.18 and 2 at 3.21 Å)", "Ga2": "2 Ga at 2.54 and 2.55 Å, 1 Zn at 2.55 Å and 6 Ca (4 at 3.18 and 2 at 3.20 Å)"}, "shortest_distances_of_other_pairs_Å": {"Ca–Ca": 3.77}, "lowest_mixture_of_other_formulas": [{"formula": "CaGa2", "space_group": "P6_3/mmc", "share_of_atoms": 0.5, "formation_energy_eV_per_atom": -0.601, "structure_is_from": "the Materials Project"}, {"formula": "CaZnGa", "space_group": "Imm2", "share_of_atoms": 0.5, "formation_energy_eV_per_atom": -0.49, "structure_is_from": "our own calculations"}], "energy_above_that_mixture_meV_per_atom": 19}, "structure": {"cell": {"a": 7.666, "b": 8.814, "c": 15.242}, "sites": [["Ca", "8f", 0.25, 0.25, 0.25], ["Ca", "8g", 0.2458, 0, 0], ["Zn", "8i", 0, 0, 0.1672], ["Ga", "8i", 0, 0, 0.3329], ["Ga", "16m", 0, 0.2489, 0.4163]], "relaxed_in": "r²SCAN", "before_relaxation": {"source": "a calculated one from the Alexandria database", "space_group": "Fmmm", "cell": {"a": 7.592, "b": 8.954, "c": 15.448}, "sites": [["Ca", "8f", 0.25, 0.25, 0.25], ["Ca", "8g", 0.2463, 0, 0], ["Zn", "8i", 0, 0, 0.167], ["Ga", "8i", 0, 0, 0.3328], ["Ga", "16m", 0, 0.2492, 0.4163]]}}, "notes_on_the_results": {"notes": ["Another structure of this formula, one from the Materials Project in space group Cm, lies 19 meV per atom below the crystal. That structure has a formation energy of −0.546 eV per atom and 20.8 Å³ per atom, and is listed with 6 atoms in its primitive cell. On its own mesh of k-points, that structure's gap is zero in r²SCAN.", "No moments survive from a start with parallel spins."]}, "run_times": {"relaxation_and_ground_state": ["The learned potential PET-MAD, first guess at the structure, which DFT may not use (12 atoms): 15 s on 4 vCPUs (AMD EPYC).", "r²SCAN single point, 3 runs (12 atoms): from 20 s (128 k-points, light settings) to 35 s (128 k-points, spin-polarised, light settings) on 4 vCPUs (Intel Xeon), summing to 82 s.", "r²SCAN single point (12 atoms, 400 k-points): 18 s on 16 vCPUs (Intel Xeon).", "r²SCAN relaxation (12 atoms, 189 k-points, 6 steps): 20 s on 16 vCPUs (Intel Xeon).", "r²SCAN single point with band energies (12 atoms, 189 k-points, bands at 160 k-points): 36 s on 16 vCPUs (Intel Xeon).", "Together these used 26 vCPU-minutes."]}}